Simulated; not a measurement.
{"formula": "Bi2WO6", "space_group": "Cmc2_1", "property": "Seebeck coefficient against doping and temperature", "of": {"carriers": "holes"}, "method": {"name": "Boltzmann equation at a constant relaxation time, on r²SCAN's bands with spin–orbit coupling", "program": "The DFT code and BoltzTraP2 26.3.1", "known_error": "In our only tests with gaps over 1 eV in r²SCAN, on three oxides and TiCoSb, whose gaps reach 2.2 eV, it fell short of all 14 measured coefficients, typically by a third. Our checks add no k-points between the lines that a note describes, so a value can occasionally be off by several times what they show, above all where many bands cross near an edge, as in a supercell."}, "notes": ["Each mass is that of one parabolic band with as many holes and the same conductivity or Seebeck coefficient.", "The values without an axis are for grains of all orientations side by side.", "While one sign of carrier conducts, the coefficient depends on how the relaxation time changes with energy, and not on its length. The second set of values has scattering in proportion to the density of states, which in doped crystals missed measurements by more, nearly always falling short, and sometimes had the wrong sign.", "Doping only moves the Fermi level in the static crystal's bands, which is crude at 10²¹ per cm³. Phonon drag and polarons are left out, and whether the crystal can be so doped or so heated isn't calculated.", "The remaining notes are on the crystal's structure and ground state.", "With spin–orbit coupling a gap in r²SCAN is usually too narrow, so it needn't be nearer the real one than the gap without."], "caution": "Some of these results are doubtful; see the notes after them.", "values": {"net_doping_per_cm3": [1e+18, 1e+19, 1e+20, 1e+21], "seebeck_coefficient_microvolt_per_K": {"300 K": [712, 514, 317, 140], "600 K": [807, 609, 411, 221], "900 K": [853, 655, 456, 261]}, "seebeck_coefficient_with_scattering_by_density_of_states_microvolt_per_K": {"300 K": [666, 468, 271, 80], "600 K": [748, 549, 352, 162], "900 K": [809, 611, 413, 222]}, "seebeck_coefficient_by_axis_microvolt_per_K": {"a": {"300 K": [787, 589, 396, 225], "600 K": [856, 657, 458, 257], "900 K": [879, 680, 482, 282]}, "b": {"300 K": [711, 513, 316, 138], "600 K": [805, 607, 409, 219], "900 K": [850, 652, 454, 258]}, "c": {"300 K": [706, 508, 312, 131], "600 K": [802, 603, 406, 216], "900 K": [851, 653, 455, 260]}}, "conductivity_over_relaxation_time_1e18_per_ohm_m_s": {"300 K": [0.0097, 0.097, 0.97, 8.9], "600 K": [0.0078, 0.077, 0.77, 7.3], "900 K": [0.0064, 0.064, 0.63, 6.1]}, "conductivity_over_relaxation_time_by_axis_1e18_per_ohm_m_s": {"a": {"300 K": [0.0011, 0.011, 0.11, 1.4], "600 K": [0.0015, 0.015, 0.15, 1.6], "900 K": [0.0015, 0.015, 0.15, 1.5]}, "b": {"300 K": [0.015, 0.15, 1.5, 14], "600 K": [0.012, 0.12, 1.2, 11], "900 K": [0.0099, 0.099, 0.98, 9.4]}, "c": {"300 K": [0.013, 0.13, 1.3, 11], "600 K": [0.0096, 0.096, 0.95, 8.8], "900 K": [0.0077, 0.077, 0.77, 7.4]}}, "fermi_level_below_the_valence_band_top_eV": {"300 K": [-0.15, -0.09, -0.03, 0.05], "600 K": [-0.37, -0.25, -0.13, 0.0], "900 K": [-0.6, -0.42, -0.24, -0.06]}, "conductivity_mass_in_electron_masses": {"300 K": [2.9, 2.9, 2.9, 3.2], "600 K": [3.6, 3.6, 3.7, 3.9], "900 K": [4.4, 4.4, 4.5, 4.6]}, "seebeck_mass_in_electron_masses": {"300 K": [5.4, 5.4, 5.4, 5.5], "600 K": [5.7, 5.7, 5.7, 5.7], "900 K": [5.4, 5.4, 5.4, 5.3]}, "highest_power_factor_over_relaxation_time_1e10_W_per_m_K2_s": {"300 K": 17, "600 K": 35, "900 K": 41}, "doping_at_that_power_factor_per_cm3": {"300 K": 1e+21, "600 K": 1e+21, "900 K": 1e+21}, "seebeck_coefficient_at_that_power_factor_microvolt_per_K": {"300 K": 140, "600 K": 221, "900 K": 261}, "gap_of_these_bands_eV": 2.63}, "structure": {"cell": {"a": 16.478, "b": 5.446, "c": 5.477}, "sites": [["Bi", "8b", 0.1728, 0.2444, 0], ["W", "4a", 0, 0.2563, 0.4631], ["O", "4a", 0, 0.0557, 0.7209], ["O", "4a", 0, 0.454, 0.1211], ["O", "8b", 0.111, 0.2389, 0.3927], ["O", "8b", 0.2499, 0.4963, 0.2085]], "relaxed_in": "r²SCAN", "starting_structure": "a calculated one from the Open Quantum Materials Database"}, "ground_state": {"method": "r²SCAN", "program": "dft", "energy_above_hull_meV_per_atom": 6, "magnetic_order": "none"}, "notes_on_the_results": {"notes": ["The bands have a gap of 2.63 eV, against a gap of 2.77 eV without spin–orbit coupling.", "Within 0.3 eV of their top, the valence bands have maxima at the zone-boundary point k = (0.5, 0.5, 0.5) (one valley, shared by 3 bands of one spin), at the zone-boundary point k = (0.5, 0.5, 0.5) (one valley, in one spin–orbit branch, 0.02 eV lower), at Γ (one valley, 0.08 eV lower), at a point near k = (0.99, 0.44, 0.44) (2 valleys, in one spin–orbit branch, 0.08 eV lower) and further off at other points. Here k is in the reciprocal axes of the conventional cell. Valleys with a barrier of under 15 meV between them count as one. Where the coupling parts the spins, a valley that is named for a point may lie beside it. Where two bands cross, the interpolation can make the crossing look like a valley.", "The sums count the calculated bands' states within 1.2 eV of the band edges, with BoltzTraP2's limit on the Fermi function's argument (fd._FD_XMAX) set to 60. For the second set, our script finds the mean squared velocity at each energy in bins of 0.005 meV, on up to eight randomly shifted k-meshes.", "BoltzTraP2 interpolated the bands from 2,931 k-points that symmetry leaves distinct, and misses further points near the edges by about 2 meV. The crystal's lattice planes lie up to 8.2 Å apart, so each k-point near a band edge was put on a line of 16 across the zone, at right angles to those planes. As a check, the sums were repeated with lines of half as many, and with a Fourier series that is smoother from one line to the next, each time with other random shifts. That changes the given tables of Seebeck coefficients and conductivities by 3% or less, with a coefficient's size taken as at least 86 μV/K and at most 500.", "The highest power factor is sought among the dopings of 10¹⁷ to 10²¹ per cm³ that give the coefficient the carriers' own sign, and leave the Fermi level within 0.5 eV of the gap. At 300, 600 and 900 K it is still rising at one of those limits.", "The remaining notes are on the crystal's structure and ground state.", "The crystal's relaxation began in space group P2_1 with 18 atoms in the primitive cell, and ended within 0.03 Å of the higher symmetry of space group Cmc2_1.", "The crystal lies 6 meV per atom above another structure of this formula, a measured one (COD 2108252) in space group Pca2_1.", "Without spin–orbit coupling, a wide gap in r²SCAN of an oxide of Bi is typically within about 10% of the measured edge of absorption."]}, "run_times": {"this_property": ["r²SCAN+SOC single point with band energies, 3 runs (18 atoms, 36 k-points): from 31 s (bands at 56 k-points) to 71 s (bands at 207 k-points) on 16 vCPUs (AMD EPYC), summing to 2.9 min.", "r²SCAN+SOC single point with band energies, 11 runs (18 atoms, 36 k-points): from 87 s to 5.4 min (both of those: bands at 230 k-points) on 16 vCPUs (Intel Xeon), summing to 41 min.", "BoltzTraP2, band interpolation and Boltzmann transport, 3 runs (18 atoms, 32 bands): from 56 s (1,471 irreducible k-points) to 2.1 min (2,931 irreducible k-points) on 4 vCPUs, summing to 4.5 min.", "BoltzTraP2, band interpolation and search for valleys (18 atoms, 32 bands, 404 irreducible k-points): 5 s on 4 vCPUs (AMD EPYC).", "Together these used 12 vCPU-hours."]}}